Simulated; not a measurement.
{"formula": "Ba2MgB6O12", "space_group": "R-3", "property": "refractive index and optical absorption", "method": {"name": "r²SCAN by independent particles, moved to HSE06's gap, without excitons, local fields, phonons or spin–orbit coupling", "program": "dft", "known_error": "In our tests on 54 crystals with direct gaps over 1.2 eV, it missed the refractive index measured below the gap by 3% on average, while Abbe numbers were about a quarter too high, and absorption near the edge was often only half the measured."}, "notes": ["The onsets share the error of HSE06's gap. In our tests on 19 crystals other than halides to which it gave over 6 eV, HSE06 missed the measured gap, mostly an edge of absorption, by 0.65 eV on average, and was usually too narrow.", "The remaining notes are on the crystal's structure and ground state.", "The gap in r²SCAN is typically 20 to 30% too narrow, by our tests."], "values": {"refractive_index_at_long_wavelengths": 1.67, "electronic_permittivity": 2.78, "refractive_index_at_589_nm": 1.68, "refractive_index_at_589_nm_by_polarisation": {"across c": 1.71, "along c": 1.62}, "birefringence_at_long_wavelengths": 0.083, "birefringence_at_589_nm": 0.086, "abbe_number": 71, "onset_of_direct_absorption_at_1_per_μm_eV": 7.66, "onset_above_band_gap_eV": 0.47, "onset_of_direct_absorption_at_10_per_μm_eV": 8.23, "direct_absorption_at_589_nm_per_μm": 0, "efficiency_of_an_ideal_solar_cell_0.5_μm_thick_by_direct_absorption_percent": 0.0}, "structure": {"cell": {"a": 7.079, "c": 16.611}, "sites": [["Ba", "6c", 0, 0, 0.2114], ["Mg", "3a", 0, 0, 0], ["B", "18f", 0.0564, 0.2245, 0.5884], ["O", "18f", 0.005, 0.7674, 0.0794], ["O", "18f", 0.0534, 0.2153, 0.4115]], "relaxed_in": "r²SCAN", "starting_structure": "a measured one from the Crystallography Open Database"}, "measured": ["The measured optical gap is 6.97 eV, the short-wavelength limit of transparency, 178 nm, at an unstated temperature, by optical transmission, on a single crystal, taken here to be of the form with space group R-3 (Li and Ma, CrystEngComm, 2012).", "A measured optical gap includes the effect of vibrations, which usually narrow it, by as much as 1 eV in the widest gaps. The exciton's binding lowers it too, and only some calculations include that. It can lie above a calculated one where the gap is indirect or forbidden, or where it is read from a Tauc plot, which depends on the kind of transition that is assumed."], "ground_state": {"method": "r²SCAN", "program": "dft", "energy_above_hull_meV_per_atom": 0, "magnetic_order": "none"}, "notes_on_the_results": {"notes": ["Every transition is moved up by 1.11 eV, which makes the least direct gap 7.56 eV, as in HSE06. The band gap in HSE06 is 7.19 eV, and without phonons nothing is absorbed between the two.", "The transition across r²SCAN's least direct gap, at Γ, is forbidden or nearly so: its Kane energy 2|p|²/m is under 0.01 eV. The first transition at that point whose mean Kane energy is 1 eV or more lies 0.14 eV higher.", "Some polarisation reaches 1 per μm at 7.65 eV, and at 7.78 eV all of them do, a spread of 0.13 eV. By axis, it is first reached at 7.65 eV across c and 7.78 eV along c.", "Up to 15 eV, the mean ε₂, smoothed, has peaks of 3.9 at 10.0 eV and 3.3 at 11.6 eV."]}, "run_times": {"this_property": ["HSE06 single point with band energies (21 atoms, 3×3×3 k-mesh, bands at 2 k-points): 46 s on 16 vCPUs (Intel Xeon).", "r²SCAN single point with independent-particle optics, 2 runs (21 atoms, 4×4×4 k-mesh): 9 s (1 k-point for the optics, 50 empty bands) and 3.7 min (70 empty bands) on 4 vCPUs (AMD EPYC).", "Together these used 28 vCPU-minutes."]}}